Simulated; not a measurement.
{"formula": "ZrAgAl", "space_group": "Cmcm", "property": "Bader charges", "method": {"name": "r²SCAN, with Bader's analysis of the density", "program": "our DFT code", "known_error": "In our tests on over 100 crystals, our DFT code's and VASP's mean charges of an element differed by 0.01 e in the median, and by about 0.3 e at most, in perchlorates, where our DFT code's match a calculation with all the electrons."}, "notes": ["A Bader charge is not an oxidation state: in a salt it's usually smaller, and in an alloy it also counts how the atoms share the space.", "Our own script averages the atoms' charges, and gives any maximum of the density on a bond between two like atoms of a non-metal or metalloid to those atoms.", "Electrons between the atoms, as in an electride, count as an atom's unless the density has a maximum there."], "caution": "The crystal's structure or ground state is in some doubt; see the notes after the results.", "values": {"mean_charges_e": {"Zr": 1.16, "Ag": -0.72, "Al": -0.44}, "mean_basin_volumes_Å3": {"Zr": 16.3, "Ag": 21.4, "Al": 17.5}}, "structure": {"cell": {"a": 3.153, "b": 16.118, "c": 4.35}, "sites": [["Zr", "4c", 0, 0.1111, 0.25], ["Ag", "4c", 0, 0.2904, 0.25], ["Al", "4c", 0, 0.4562, 0.25]], "relaxed_in": "r²SCAN", "starting_structure": "a calculated one from the Alexandria database"}, "ground_state": {"method": "r²SCAN", "program": "our DFT code", "energy_above_hull_meV_per_atom": 61, "magnetic_order": "none"}, "notes_on_the_results": {"notes": ["The remaining notes are on the crystal's structure and ground state.", "Another structure of this formula, one built by analogy with a form of ZrCuAl, in space group Imma, lies 30 meV per atom below the crystal."]}, "run_times": {"this_property": ["Our DFT code, r²SCAN single point with Bader charges (6 atoms, 972 k-points): 13 s on 4 vCPUs (AMD EPYC)."]}}